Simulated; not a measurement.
{"formula": "Sr2AlRhO6", "space_group": "Fm-3m", "property": "altermagnetism and spin splitting", "method": {"name": "r²SCAN", "program": "dft", "known_error": "Its classing of a given order agreed with a second analysis for all 137 antiferromagnets in our tests, so it is as sure as the calculated order and structure."}, "notes": ["These values belong to the calculated collinear order, which may well not be the real one, and another order would have others.", "In the calculated order, spins are opposed in half of the Rh–Rh pairs at 5.44 Å and in all at 7.69 Å. The real crystal's pattern can be another.", "The remaining notes are on the crystal's structure and ground state.", "Without a U, r²SCAN can turn an insulating oxide or halide with moments into a metal.", "r²SCAN can give a metal moments that are too large, or that the real one lacks, and can choose the wrong order."], "caution": "The crystal's structure or ground state is in some doubt; see the notes after the results.", "values": {"is_altermagnet": false, "largest_spin_moment_within_a_sphere_μB": 0.74}, "structure": {"cell": {"a": 7.687}, "sites": [["Sr", "8c", 0.25, 0.25, 0.25], ["Al", "4a", 0, 0, 0], ["Rh", "4b", 0.5, 0.5, 0.5], ["O", "24e", 0.2461, 0, 0]], "relaxed_in": "r²SCAN", "starting_structure": "a calculated one from the Alexandria database"}, "ground_state": {"method": "r²SCAN", "program": "dft", "energy_above_hull_meV_per_atom": 0, "magnetic_order": "antiferromagnetic"}, "notes_on_the_results": {"notes": ["It isn't an altermagnet, since a translation takes one spin's atoms to the other's, which makes the two spins' bands the same at every k-point. None of the orders that were searched is one.", "The remaining notes are on the crystal's structure and ground state.", "The crystal's relaxation began in space group I4/m with 10 atoms in the primitive cell, and ended within 0.03 Å of the higher symmetry of space group Fm-3m.", "Against the structure on which the magnetic orders were first compared, the lowest one's relaxation shifts atoms by up to 0.04 Å.", "The ground state leaves out spin–orbit coupling, which is strong on Rh, and can change or remove the moments, and with them the order and any gap."]}}